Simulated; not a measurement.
{"property": "capture of carriers at a defect's level", "host": "monoclinic HfO₂", "formula": "HfO2", "space_group": "P2_1/c", "defect": "W on a site of Hf", "symbol": "W_Hf", "level": "(-2/-3)", "method": "Every value is calculated by DFT, and not measured, in our plane-wave PAW DFT code. Each is under its method's name: the screened hybrid HSE06; DD-r²SCAN, which is r²SCAN with a share of 1/ε∞ = 0.22 of unscreened exact exchange; the middle-range hybrid HISS; or plain r²SCAN, whose gap is too narrow. The cell has 144 sites, on r²SCAN's lattice, with one mean-value k-point and smooth cutoffs centred on 510 eV (HSE06 and HISS) and 540 eV (DD-r²SCAN and r²SCAN). Each charge's start came from a search of many sites, shapes and spins in r²SCAN and HSE06, on an earlier build. HSE06 relaxed those starts. To find two states that a downhill path joins, one charge's structure is then given the other charge and relaxed. Each method relaxed both states at those spins, and followed each along the line through the minima, with closed shells kept unpolarised. Lower electronic states were searched for at both minima's structures, and not at the other points. The points take a looser SCF tolerance than the default, which moved a test's energy by under 0.2 meV. Where the carrier leaves its orbital on the defect, the difference of the two curves is extended as a straight line. Levels have Kumagai and Oba's correction (Phys. Rev. B 89, 195205), and count from that method's own band edges. The ions beyond the cell are added, as a second vibration that a point charge displaces, to the relaxation energies, Huang–Rhys factors, light, barriers and cross-sections. Cross-sections follow Alkauskas, Yan and Van de Walle (Phys. Rev. B 90, 075202), on each method's anharmonic curves. All take HSE06's electron–phonon coupling with the bands within 26 meV of the edge, uncorrected for the cell's charge, and a point charge's Sommerfeld factor at HSE06's harmonic mean mass. That analysis is by our own code. There is no spin–orbit coupling, dispersion term, vibrational entropy or narrowing of the gap by vibrations.", "lab_check": {"result": "This kind missed most of the marks that were set before it was compared with measurements. Only its levels passed. The figures are HSE06's, mostly for Si, Ge and GaN, and no gate oxide or silicon nitride was checked.", "levels": "Passed in HSE06 and DD-r²SCAN, and missed in the other two. 55 of 57 were found, and missed by 0.13 eV on average (10% of the gap), and by up to 0.67. DD-r²SCAN's missed by 0.13, HISS's by 0.18 and r²SCAN's by 0.28. Differences within a host missed by 0.14 eV, which is 90% of their mean size, though those over 0.2 eV had the right sign in 93% of pairs. The only three in oxides (Ga₂O₃ and ZnO) were all about 0.4 eV too shallow (34 to 71% of their depth). HSE06's gaps of GaN and AlN are 8% too narrow, and the other hybrids' 5 to 16% too wide. Oxides' gaps may be further off.", "relaxation_energies": "Missed. 20 were too large by 0.17 eV on average (53% of the measured mean), as an offset and not a factor, and the other hybrids' were larger still. In GaN about 0.07 eV of that comes from how the measured ones are defined. Changes within a host were good to 28%, and those over 0.1 eV had the right sign in 96% of pairs. Ten phonon energies were 37% too low, largely as they leave out the ions beyond the cell.", "light": "Missed. All 16 energies were too low, by 0.45 eV on average (17%; DD-r²SCAN's missed by 12% and HISS's by 11%) and by up to 1.3 in ZnO, though changes over 0.2 eV within a host all had the right sign. Ten widths in GaN were within 11% on average, but their order was unreliable.", "cross_sections": "Missed badly. 30 of 44 got a value. The 16 that release under three times their relaxation energy were off by a median factor of 10, and by up to 10⁵. The other 14 were off by a median factor of about 6,000, and by up to 10¹⁰ or more, nearly all too low, as were all 7 at attractive centres.", "barriers": "Missed. The cross-sections' own had a value for only 11, which missed by 0.02 eV on average, or as much as their size. Of the 16 classical barriers on the curves, 8 were under 0.1 eV, and the rest were 0.12 to 2.3 eV. So a high barrier or a small cross-section here doesn't show that the real capture is slow."}, "known_error": "A random sample, of 69 levels of 25 defects, was repeated in HSE06 in a cell about twice as large, at one k-point. In gaps over 2 eV the levels moved by 0.3% of the gap on average, the relaxation energies by 1.5% of their mean and the barriers by 5% of theirs. In narrower gaps those were 1.3%, 7% and 27%, the last mostly in a few cases. Cross-sections typically moved under twofold, but at worst by over 10⁵ (in Ge). By the later, fuller set of those repeats, about one in nine distances between the minima, and one in seven Huang–Rhys factors, moved by 10% or more. Searching 26 crossings in all coordinates changed their barriers by about 20% of their mean, and lowered 5 by over 0.1 eV. In a small cell, VASP's HSE06 repeated 172 sums of the two relaxation energies to 0.3% of their mean in the wider gaps, and to 0.5% in the narrower. In one more it ended in another electronic state, and was 55% higher. A barrier that rests on an extended curve is rough. Searching 61 defects again, with three times the random moves, found a lower state at 7 of their 183 stable charges (4%).", "definitions": "Q is the mass-weighted distance along the straight line from the higher charge's minimum (x = 0) to the lower's (x = 1). A charge's relaxation energy is its energy at the other's structure above its own minimum. Its phonon energy is from the cell's curvature along Q about that minimum, and its Huang–Rhys factor counts the phonons in its relaxation. A barrier on the curves is the least classical energy at which the two states meet, with the carrier at its band's edge. Tunnelling or a crossing off the line can make a real activation energy far lower, and a repulsive centre's field adds to it. Marcus's is (released − λ)²/4λ, for the mean relaxation energy λ, where the two are within twofold. A capture is inverted if it releases more than the final charge's relaxation energy. Light's energies are vertical ones, between the level and that band's edge. They're given where they lie in the gap and both charges keep the carrier on the defect, and don't show that it glows. A width is at half height, for a Gaussian. It takes one vibration along the line for all those in the cell, and so is narrower than they would give wherever soft and stiff ones both take part. A cross-section is for direct capture by many phonons alone, into one final structure, and is the coefficient over √(3kT/m), with the density-of-states mass. It leaves out capture through excited or hydrogen-like states, other vibrations, Auger capture and light, so a real one can be far larger. The carrier is taken to be in its band, though many oxides trap holes by themselves. A host's atom between the sites, with an empty site beside it, has sometimes just swung aside by about 1 Å, with its bonds whole. A small v is a vacancy.", "notes_with_values_in_HSE06_unless_they_name_another_method": ["In this host HSE06 traps a hole with no defect, about 0.11 eV from its band's edge. So a defect binds one only by as much as its level is deeper than that.", "Some of these results are doubtful; see the notes after them."], "band_gap_eV": {"HSE06": 5.72, "DD-r²SCAN": 6.58, "HISS": 6.58, "r²SCAN": 4.59}, "level_above_valence_band_eV": {"HSE06": 5.73, "DD-r²SCAN": 6.3, "HISS": 6.56, "r²SCAN": 4.74}, "distance_between_the_minima_u½Å": {"HSE06": 3.47, "DD-r²SCAN": 3.83, "HISS": 4.02, "r²SCAN": 7.08}, "longest_move_of_an_atom_Å": {"HSE06": 0.23, "DD-r²SCAN": 0.24, "HISS": 0.25, "r²SCAN": 0.89}, "part_of_each_relaxation_energy_from_ions_beyond_the_cell_eV": 0.28, "states": [{"charge": -2, "net_spin_μB": 2, "structure_in_HSE06": "One W lies 0.48 Å from a 7-fold site of Hf, with 6 O at 2.03 to 2.36 Å.", "relaxation_energy_eV": {"HSE06": 1.06, "DD-r²SCAN": 1.11, "HISS": 1.17, "r²SCAN": 1.17}, "phonon_energy_meV": {"HSE06": 24, "DD-r²SCAN": 22, "HISS": 22, "r²SCAN": 25}, "Huang_Rhys_factor": {"HSE06": 37.0, "DD-r²SCAN": 41.0, "HISS": 44.0, "r²SCAN": 39.0}}, {"charge": -3, "net_spin_μB": 1, "structure_in_HSE06": "One W lies 0.64 Å from a 7-fold site of Hf, with 6 O at 2.04 to 2.44 Å and 1 Hf at 2.70 Å.", "relaxation_is_a_rough_one_from_an_extended_curve_in": "HSE06, DD-r²SCAN, HISS and r²SCAN", "relaxation_energy_eV": {"HSE06": 0.89, "DD-r²SCAN": 0.96, "HISS": 1.02, "r²SCAN": 1.01}, "phonon_energy_meV": {"HSE06": 23, "DD-r²SCAN": 22, "HISS": 22, "r²SCAN": 24}, "Huang_Rhys_factor": {"HSE06": 30.0, "DD-r²SCAN": 34.0, "HISS": 37.0, "r²SCAN": 34.0}}], "electron_capture": {"reaction": "W_Hf(-2) + e⁻ → W_Hf(-3)", "centre": "repulsive", "energy_released_eV": {"HSE06": -0.01, "DD-r²SCAN": 0.28, "HISS": 0.02, "r²SCAN": -0.16}, "Marcus's_barrier_eV": {"HSE06": 0.25, "DD-r²SCAN": 0.14, "HISS": 0.26, "r²SCAN": 0.36}, "absorbed_light_that_frees_the_carrier_eV": {"HSE06": 1.05, "DD-r²SCAN": 1.39, "HISS": 1.19, "r²SCAN": 1.01}, "direct_multiphonon_cross_section_at_300_K_cm²": {"HSE06": 2.2e-22, "DD-r²SCAN": 4.1e-20, "HISS": 1.5e-22}, "its_range_among_the_hybrids_in_decades": 2.4, "in_HSE06": {"coupling_eV_per_u½Å": 0.036, "coupling_taken_at": "W_Hf(-3)", "Sommerfeld_factor_at_300_K": 0.00016, "coefficient_at_300_K_cm³_per_s": 2.1e-15, "cross_section_cm²": {"150 K": "under 1e-24", "450 K": 1.1e-20}, "its_activation_energy_near_300_K_eV": 0.29}}, "hole_capture": {"reaction": "W_Hf(-3) + h⁺ → W_Hf(-2)", "centre": "attractive", "energy_released_eV": {"HSE06": 5.73, "DD-r²SCAN": 6.3, "HISS": 6.56, "r²SCAN": 4.74}, "barrier_rests_on_an_extended_curve_in": "HSE06, DD-r²SCAN, HISS and r²SCAN", "barrier_on_the_curves_eV": {"HSE06": "over 2.5", "DD-r²SCAN": "over 2.5", "HISS": "over 2.5", "r²SCAN": "over 2.5"}, "Marcus's_barrier_eV": {"HSE06": "over 2.5", "DD-r²SCAN": "over 2.5", "HISS": "over 2.5", "r²SCAN": "over 2.5"}, "emitted_light_eV": {"HSE06": 4.67, "DD-r²SCAN": 5.19, "HISS": 5.38, "r²SCAN": 3.57}, "its_width_at_0_K_eV": {"HSE06": 0.48, "DD-r²SCAN": 0.48, "HISS": 0.49}, "doubts_on_the_cross_section": "In HSE06 the capture releases over three times its relaxation energy, where one vibration gives far too little, and other routes usually take over. An attractive centre often captures much faster through its hydrogen-like states.", "direct_multiphonon_cross_section_at_300_K_cm²": {"HSE06": "under 1e-24", "DD-r²SCAN": "under 1e-24", "HISS": "under 1e-24"}, "in_HSE06": {"coupling_eV_per_u½Å": 0.0071, "coupling_taken_at": "W_Hf(-3)", "Sommerfeld_factor_at_300_K": 45.0}}, "agreement_between_methods": {"the_level_lies": {"outside the gap": "HSE06 and r²SCAN", "in the gap's upper half": "DD-r²SCAN and HISS"}, "the_lower_barrier_on_the_curves_is": {"the electron's": "HSE06, DD-r²SCAN, HISS and r²SCAN"}, "the_electron's_capture_is": {"not inverted": "HSE06, DD-r²SCAN, HISS and r²SCAN"}, "the_hole's_capture_is": {"inverted": "HSE06, DD-r²SCAN, HISS and r²SCAN"}, "range_of_λ_among_the_hybrids_as_percent_of_its_mean": 12}, "atoms_in_HSE06": {"orbital_that_takes_the_carrier": "By Löwdin's projections at x = 0.5 and one k-point, which can make like atoms differ, it has 55% on W1 (mostly d) and 16% on Hf2 (mostly d), and 3% on the half of the atoms that is furthest from the defect.", "bonds_and_near_distances_that_change_most_Å_from_-2_to_-3": ["O4–W1 2.187 → 2.438", "Hf1–W1 2.868 → 2.703", "O7–W1 2.788 → 2.928", "Hf2–O9 2.095 → 2.154", "Hf2–O3 2.091 → 2.033", "O8–Hf2 2.232 → 2.283"], "columns": "atom | place at x = 0, in Å from the defect's middle | move to x = 1, in Å | moments at x = 0 and 1, in μB | Bader charges likewise", "nearest_atoms": ["W1 | 0.00 0.00 0.00 | -0.15 0.14 0.06 | 1.57 0.85 | 1.69 1.35", "O1 | 1.24 1.18 -1.09 | -0.04 0.05 0.06 | 0.06 0.03 | -1.32 -1.32", "O2 | 0.66 0.07 1.94 | 0.12 0.10 -0.02 | 0.08 0.05 | -1.32 -1.32", "O3 | -1.84 0.77 0.74 | -0.18 0.11 0.09 | 0.04 0.02 | -1.39 -1.36", "O4 | 1.75 -1.31 -0.04 | 0.04 -0.02 -0.02 | 0.03 0.00 | -1.34 -1.33", "O5 | -1.09 -1.87 0.88 | 0.00 0.04 0.00 | 0.02 0.02 | -1.39 -1.39", "O6 | -1.12 0.68 -1.95 | -0.02 -0.02 -0.05 | 0.04 0.01 | -1.40 -1.39", "O7 | -0.73 -1.93 -1.87 | -0.01 -0.03 -0.02 | 0.03 0.01 | -1.37 -1.36", "Hf1 | -0.43 1.78 2.21 | -0.03 -0.02 -0.01 | -0.05 -0.03 | 2.55 2.46", "Hf2 | -2.16 2.20 -0.75 | 0.05 -0.04 0.00 | 0.06 -0.02 | 2.72 2.57", "O8 | -1.10 3.33 0.86 | 0.03 0.05 0.02 | 0.00 0.00 | -1.42 -1.41", "O9 | -3.40 3.74 -0.05 | 0.01 0.01 0.01 | 0.00 0.00 | -1.37 -1.37"]}, "curves_in_HSE06": {"columns": "x | Q in u½Å | the cell's energy in eV above its own minimum, of W_Hf(-2) | of W_Hf(-3). Brackets mark a point that the curve leaves out, as one charge's electrons are changing their state there or before it, and a dash one that wasn't obtained.", "points": ["-1.65 | -5.74 | 2.625 | (3.061)", "-1.25 | -4.35 | 1.425 | (1.871)", "-0.85 | -2.94 | 0.619 | (1.080)", "-0.42 | -1.47 | 0.147 | (0.624)", "0.00 | 0.00 | 0.000 | (0.482)", "0.25 | 0.87 | 0.049 | 0.353", "0.50 | 1.74 | 0.195 | 0.167", "0.75 | 2.60 | 0.437 | 0.044", "1.00 | 3.47 | 0.778 | 0.000", "1.45 | 5.03 | 1.650 | 0.166", "1.84 | 6.40 | 2.701 | 0.625", "2.23 | 7.75 | (3.997) | 1.422", "2.62 | 9.10 | – | 2.620"]}, "host_crystal": {"primitive_cell_Å": ["5.1136 0.0000 -0.0068", "0.0000 5.1816 0.0000", "-0.8647 0.0000 5.2237"], "supercell_matrix": [[-1, 2, -1], [1, 2, 1], [2, -1, -1]], "nearest_image_Å": 12.4, "means_over_directions_in_r²SCAN": {"optical_permittivity": 4.55, "static_permittivity": 17.6, "mean_longitudinal_optical_phonon_meV": 83}, "masses_of_one_band_and_valley_in_HSE06": {"electron": {"density_of_states": 1.6, "harmonic_mean": 1.3}, "hole": {"density_of_states": 3.1, "harmonic_mean": 2.7}}}, "notes_on_the_results": {"notes_with_values_in_HSE06_unless_they_name_another_method": ["W_Hf(-2) is never the lowest charge (a negative U), by at least 0.25 eV: -1 and -3 are equal at 5.56 eV from the valence band's edge.", "This W_Hf(-3) lies 0.41 eV above the lowest that was found at that charge, and so is metastable. The level between the two charges' lowest states is at 5.32 eV from the valence band's edge.", "The search for starts, in HSE06 or r²SCAN, met a state a little under its own lowest W_Hf(-3), at this charge or another, in which the host had rearranged further or another defect had formed. That state wasn't taken as a start.", "In HSE06 and r²SCAN the level lies outside the gap, so one of the two charges would give up its carrier to a band.", "In r²SCAN an atom ended over 0.25 Å from its start, so the values are for another structure than HSE06's.", "In r²SCAN the carrier changes its orbital on the defect between the minima. The curves keep to one orbital, so barriers beyond that change are less sure.", "In r²SCAN an atom moves by over 0.6 Å, so one straight vibration describes the change only roughly."]}, "run_times": ["HSE06 relaxation and search for lower electronic states in our DFT code, 2 runs (144 atoms): 42 to 58 s each on one H200.", "HSE06 relaxation and search for lower electronic states in our DFT code, 2 runs (144 atoms): 37 to 75 s each on one H100.", "HSE06 in our DFT code: both charges' relaxations, the points of both curves, and the searches for lower electronic states (144 atoms): 311 s on one H100.", "HSE06 relaxation of the perfect supercell, and band edges in the primitive cell, in our DFT code (144 atoms): 19 s on one H200.", "HSE06 electron–phonon couplings with the band edges in our DFT code (144 atoms): 113 s on one H200.", "DD-r²SCAN in our DFT code: both charges' relaxations, the points of both curves, and the searches for lower electronic states (144 atoms): 416 s on one H200.", "DD-r²SCAN relaxation of the perfect supercell, and band edges in the primitive cell, in our DFT code (144 atoms): 17 s on one H200.", "HISS in our DFT code: both charges' relaxations, the points of both curves, and the searches for lower electronic states (144 atoms): 395 s on one H200.", "HISS relaxation of the perfect supercell, and band edges in the primitive cell, in our DFT code (144 atoms): 49 s on one H200.", "r²SCAN in our DFT code: both charges' relaxations, the points of both curves, and the searches for lower electronic states (144 atoms): 1,159 s on 32 vCPUs (AMD EPYC).", "r²SCAN relaxation of the perfect supercell, and band edges in the primitive cell, in our DFT code (144 atoms): 20 s on 32 vCPUs (AMD EPYC)."]}